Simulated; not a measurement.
{"formula": "AgFe3(SO4)2(OH)6", "space_group": "R-3m", "property": "lattice thermal conductivity", "of": {"temperature_K": 300}, "method": {"name": "the phonons' Boltzmann equation with three-phonon, four-phonon and isotope scattering but none by spins, and wave-like tunnelling between branches, on forces from r²SCAN+U", "program": "The DFT code, and phono3py 4.13, with our own scripts for the force constants, the four-phonon rates and the isotopes' scattering", "known_error": "In our test of r²SCAN near 300 K on 7 crystals with such strongly damped phonons, it was typically a factor of 1.4 from the measured value, and mostly too low. None of those was a metal or a magnet, or held hydrogen. Our first tests had four-phonon rates from the quartic constants alone. With this record's method, on r²SCAN's or r²SCAN+rVV10's forces from the DFT code, 68 crystals' conductivities near 300 K lay a median of 12% above their measured values, and missed them by a factor of 1.3 on average. Most of those have no molecular ion."}, "notes": ["The conductivity is a mean over directions, for the perfect lattice as it is at 0 K, whether or not that survives to this temperature.", "The force constants were fitted to the forces in 28 randomly displaced supercells, with Born charges found by perturbation theory with PBEsol+U, on the crystal as relaxed in that, with a U of 3.5 eV on Fe.", "The strongest bonds set the cubic forces' share, which says little of a loosely held atom.", "The carriers' medians are weighted by the heat that each mode carries, and that of the free path needn't be the product of the other two. These medians follow whichever modes still carry the heat, so more scattering can raise them.", "Branches are counted from the lowest at each wavevector.", "The phonons' mesh has 225 wavevectors, and a listed mode's share of the heat is that of all its equivalent wavevectors together. The modes nearest Γ also stand for the longer waves that the mesh misses, so their shares, and those of the lowest frequencies, depend on the mesh. The four-phonon rates are sampled at random, so the lifetime and share of a mode that is scattered mostly that way can be far off.", "Tunnelling between branches is in the conductivity, and is left out of the shares of the heat and of the medians.", "Hydrogen's zero-point motion is large, and its effect on the force constants is left out. In our test, r²SCAN gave LiH 1.5 times its measured conductivity, and NaH 3 times a pressed pellet's.", "The heat capacity and the diffusivity too are the vibrations' alone.", "Wavevectors q are in the reciprocal axes of the conventional cell.", "The remaining notes are on the crystal's structure and ground state.", "In our tests on oxides, the gap in r²SCAN with a U missed measured ones by 0.5 eV on average, and was about as often too wide as too narrow.", "r²SCAN+U can choose the wrong magnetic order, or give one to a crystal that really has none."], "caution": "Some of these results are doubtful; see the notes after them.", "structure": {"cell": {"a": 7.374, "c": 16.433}, "sites": [["Ag", "3a", 0, 0, 0], ["Fe", "9d", 0.5, 0, 0.5], ["H", "18h", 0.1377, 0.8623, 0.5571], ["S", "6c", 0, 0, 0.3132], ["O", "6c", 0, 0, 0.4025], ["O", "18h", 0.1097, 0.8903, 0.7166], ["O", "18h", 0.1252, 0.8748, 0.1325]], "relaxed_in": "r²SCAN+U (U = 2.5 eV on Fe)", "starting_structure": "a measured one from the Crystallography Open Database"}, "values": {"conductivity_W_per_m_K": 1.0, "conductivity_by_axis_W_per_m_K": {"a": 1.2, "b": 1.2, "c": 0.7}, "isotopically_pure_conductivity_W_per_m_K": 1.0, "conductivity_in_100_nm_grains_W_per_m_K": 1.0, "conductivity_by_axis_within_one_100_nm_grain_W_per_m_K": {"a": 1.2, "b": 1.2, "c": 0.67}, "frequency_below_which_heat_is_carried_in_100_nm_grains_cm-1": {"50%": 93, "90%": 375}, "percent_of_heat_by_the_lowest_three_branches_in_100_nm_grains": 15, "lattice_thermal_diffusivity_mm2_per_s": 0.41, "isochoric_heat_capacity_MJ_per_m3_K": 2.52, "heat_carriers": {"median_free_path_nm": 2.4, "median_speed_km_per_s": 1.9, "median_lifetime_ps": 1.4, "percent_of_heat_capacity_that_carries_half_the_heat": 3.5}, "frequency_below_which_heat_is_carried_cm-1": {"50%": 90, "90%": 372}, "percent_of_heat_by_frequency_cm-1": {"0 to 50": 10, "50 to 100": 45, "100 to 150": 17, "150 to 200": 6, "200 to 250": 3, "250 to 300": 3, "300 to 350": 4, "350 to 400": 3, "400 to 450": 2, "450 to 500": 2, "over 500": 5}, "percent_of_heat_by_branch": {"1": 3, "2": 5, "3": 8, "4": 8, "5": 15, "6": 12, "7 to 78": 49}, "modes_that_carry_the_most_heat": [{"branch": 5, "at": "q = (1/5, 0, 0)", "equivalent_wavevectors": 6, "frequency_cm-1": 69, "speed_km_per_s": 4.7, "lifetime_ps": 1.5, "percent_of_heat": 4.3}, {"branch": 6, "at": "q = (2/5, 1/5, 1/3)", "equivalent_wavevectors": 12, "frequency_cm-1": 87, "speed_km_per_s": 3.2, "lifetime_ps": 1.7, "percent_of_heat": 2.5}, {"branch": 2, "at": "q = (1/5, 0, 0)", "equivalent_wavevectors": 6, "frequency_cm-1": 32, "speed_km_per_s": 2.9, "lifetime_ps": 2.2, "percent_of_heat": 2.4}, {"branch": 5, "at": "q = (0, 1/5, 1/3)", "equivalent_wavevectors": 6, "frequency_cm-1": 73, "speed_km_per_s": 3.9, "lifetime_ps": 1.4, "percent_of_heat": 2.2}, {"branch": 6, "at": "q = (1/5, 2/5, 1/3)", "equivalent_wavevectors": 12, "frequency_cm-1": 88, "speed_km_per_s": 2.5, "lifetime_ps": 2.3, "percent_of_heat": 2.1}, {"branch": 6, "at": "q = (2/5, 1/5, 0)", "equivalent_wavevectors": 12, "frequency_cm-1": 87, "speed_km_per_s": 2.9, "lifetime_ps": 1.7, "percent_of_heat": 2.1}, {"branch": 5, "at": "q = (1/5, 0, 1/3)", "equivalent_wavevectors": 6, "frequency_cm-1": 74, "speed_km_per_s": 4.2, "lifetime_ps": 0.89, "percent_of_heat": 1.6}, {"branch": 2, "at": "q = (0, 0, 1/3)", "equivalent_wavevectors": 2, "frequency_cm-1": 20, "speed_km_per_s": 2.6, "lifetime_ps": 8.7, "percent_of_heat": 1.6}], "heat_capacity_weighted_anharmonic_linewidth_percent_of_frequency": 4.4, "cubic_forces_at_classical_thermal_displacements_percent_of_harmonic": 15, "four_phonon_percent_of_heat_carrying_phonons_scattering": 24, "tunnelling_percent_of_conductivity": 36}, "ground_state": {"method": "r²SCAN+U", "program": "dft", "energy_above_hull_meV_per_atom": 0, "magnetic_order": "antiferromagnetic"}, "notes_on_the_results": {"notes": ["The Born charges and ε∞ were averaged over the lattice's symmetry, which moved the charges by up to 3% of the largest one.", "The isotopes' scattering is by Tamura's formula, with each atom's density of modes from our own sum over 12,820 wavevectors, in place of phono3py's widths.", "The four-phonon rates are our own sum of the golden rule. Beside the quartic constants, their amplitude has the cubic ones in second order, which cancel much of the quartic term where stiff bonds swing.", "Resonances, which the three-phonon rates already count, are subtracted from the four-phonon ones, and a rate that then falls below zero is set to zero.", "The forces are those of the antiferromagnetic state that was calculated, at 0 K. Its spins then have less symmetry than the crystal, so the fit averages the force constants over their domains, and misses the harmonic forces by 1.0%. Heat that the spins carry is left out, and so is their scattering of phonons. That scattering would lower the lattice's part, above all where the spins are disordered. In our test at 300 K, MnF₂, MnO and MnTe, and NiO and Fe₂O₃ with a U, came out at 0.7 to 1.4 times their measured conductivities, but Cr₂O₃ at 3.4 times.", "The conductivity along c may not be converged, since the mesh of phonons has no more wavevectors along c than the coarser one that checks it.", "The conductivity would be 32% higher without four-phonon scattering, and unchanged in the relaxation-time approximation.", "Our own correction for the longest sound waves, which phono3py's mesh samples poorly, gives 5% of the conductivity.", "The grains' walls are taken to scatter every phonon. The conductivity in grains includes 0.37 W/(m K) of tunnelling, which was calculated again with the walls' scattering added to the modes' widths. The values by axis within one grain include tunnelling.", "Tunnelling isn't calculated again for the mean values without four-phonon scattering and with one isotope of each element, but is held at 0.37 W/(m K).", "By the fitted force constants, the lowest optical mode at Γ is 38 cm⁻¹, moving the atoms mostly perpendicular to c, with 79% of its kinetic energy on Ag; and the lowest mode of the waves that double the cell, at q = (1/2, 0, 1/2), is 31 cm⁻¹, moving the atoms mostly perpendicular to c, with 96% of its kinetic energy on Ag. Under 40 cm⁻¹ the fit can be off by tens of cm⁻¹, and can hide a weak instability. A mode can be low because its atoms are heavy, so these shares needn't show which atom is held most loosely.", "At 300 K its phonons are strongly damped. Heat then also shifts their frequencies, which is left out, and can change the value by a third or more.", "A separate calculation of its harmonic spectrum, by frozen waves, found no imaginary mode at its own wavevectors.", "The remaining notes are on the crystal's structure and ground state.", "A non-collinear magnetic order, of which none was calculated, is likely to be lower.", "In its magnetic order, a distortion shifts atoms by up to 0.06 Å, which is averaged out in the structure that is given."]}, "run_times": {"this_property": ["Drawing of randomly displaced supercells: 4 s on 4 vCPUs (AMD EPYC).", "r²SCAN+U single point, 32 runs (spin-polarised): from 21 s (156 atoms, 2 k-points) to 2.6 min (260 atoms, 6 k-points) on 16 vCPUs (AMD EPYC), summing to 32 min.", "PBEsol+U single point (52 atoms, 24 k-points, spin-polarised): 18 s on 16 vCPUs (AMD EPYC).", "PBEsol+U relaxation, 2 runs (52 atoms, spin-polarised): 51 s (24 k-points, 10 steps) and 51 s (90 k-points, 2 steps) on 16 vCPUs (AMD EPYC).", "PBEsol+U single point with band energies, 2 runs (52 atoms, 90 k-points, spin-polarised): 73 s (bands at 26 k-points) and 77 s (bands at 51 k-points) on 16 vCPUs (AMD EPYC).", "PBEsol+U DFPT permittivity and Born charges with their ground state (52 atoms, 36 k-points, further k-points of its own for the field's response, spin-polarised): 1.9 min on 16 vCPUs (AMD EPYC).", "phono3py and our own script, phonon Boltzmann transport with three-phonon scattering and randomly sampled four-phonon processes, after a fit of force constants to given forces (26 atoms, 225 three-phonon q-points): 34 min on 16 vCPUs (AMD EPYC).", "Together these used 19 vCPU-hours."]}}